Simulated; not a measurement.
{"material": "amorphous Si₇₈Al₂₂ oxynitride with 76% N", "nominal_atomic_percent": {"Al": 9.28, "N": 43.93, "O": 13.87, "Si": 32.92}, "how_its_cells_were_made": "The learned potential PET-MAD-S 1.6 cooled 6 melts of about 102 atoms (starting temperature 3800 to 4200 K) at 84 to 92 K/ps, with its pressure corrected to DFT's, to 45% of their starting temperature, and then to 300 K in a few ps. VASP, in r²SCAN+rVV10 without spin, then relaxed each glass's atoms and volume at 0 K. Springs kept the hot anions from pairing. So fast a quench leaves more disorder than a real glass has, and the composition may really crystallise or unmix.", "cell": "Number 6 of 6. One cell's values scatter about the glass's.", "atoms_in_the_cell": {"Al": 9, "N": 45, "O": 14, "Si": 34}, "structure": {"method": "A learned potential's quench, last relaxed in r²SCAN+rVV10 by our DFT code.", "cubic_cell_side_angstrom": 10.497, "positions_angstrom": {"Al": [[7.08, 7.33, 2.06], [9.26, 2.59, 6.91], [4.18, 3.73, 8.57], [2.32, 2.96, 5.7], [8.98, 9.27, 5.64], [6.56, 2.72, 7.0], [0.99, 1.25, 2.5], [2.94, 5.54, 10.15], [6.39, 9.88, 6.26]], "N": [[4.87, 0.15, 3.59], [1.15, 1.51, 6.14], [4.4, 0.96, 10.28], [7.21, 5.11, 9.47], [0.75, 5.47, 2.15], [0.3, 0.49, 0.94], [5.96, 4.1, 4.43], [9.17, 6.75, 8.48], [2.38, 9.19, 10.1], [5.25, 2.99, 1.95], [8.71, 7.51, 5.78], [7.13, 0.18, 9.72], [4.17, 7.72, 3.61], [10.43, 3.96, 7.2], [0.27, 9.24, 5.36], [10.07, 1.06, 3.88], [8.67, 7.03, 2.95], [9.46, 5.89, 0.57], [7.2, 7.5, 0.04], [1.12, 5.02, 9.43], [2.8, 1.88, 1.96], [8.91, 4.98, 4.97], [5.54, 6.41, 1.6], [5.85, 4.5, 7.02], [9.4, 0.84, 7.53], [3.46, 5.02, 3.16], [3.38, 9.4, 1.7], [5.71, 2.79, 9.0], [7.4, 1.35, 2.81], [0.14, 3.12, 0.95], [8.01, 2.5, 5.43], [0.58, 6.37, 6.47], [7.88, 9.22, 7.32], [2.77, 3.57, 7.47], [4.63, 5.97, 9.28], [2.99, 6.77, 1.03], [1.25, 4.22, 4.75], [5.22, 8.83, 10.22], [6.31, 9.13, 2.19], [0.92, 2.03, 8.93], [3.71, 2.55, 4.51], [6.32, 0.86, 7.42], [2.03, 0.31, 3.78], [7.57, 10.25, 4.75], [0.47, 8.23, 1.49]], "O": [[2.64, 8.18, 5.93], [1.37, 6.87, 4.08], [7.61, 2.78, 0.42], [5.15, 8.8, 5.91], [10.2, 9.26, 9.56], [8.5, 9.42, 1.03], [1.36, 7.43, 8.65], [3.46, 3.7, 10.33], [4.32, 6.21, 5.78], [7.91, 3.81, 2.77], [1.44, 10.01, 7.79], [8.02, 2.96, 8.15], [6.63, 6.96, 7.61], [6.66, 6.46, 4.72]], "Si": [[7.21, 3.45, 9.51], [8.45, 1.24, 4.21], [0.04, 4.89, 5.75], [5.73, 1.07, 9.16], [0.81, 0.33, 4.89], [4.07, 7.76, 5.32], [10.09, 6.77, 1.97], [10.07, 9.5, 0.69], [0.32, 6.28, 8.17], [3.95, 2.4, 0.87], [6.55, 10.47, 3.29], [1.74, 5.29, 3.55], [5.38, 7.1, 0.01], [4.58, 9.15, 2.81], [4.55, 3.65, 3.49], [6.98, 2.75, 1.93], [8.31, 6.53, 4.54], [3.87, 9.83, 0.11], [1.21, 8.98, 8.98], [8.14, 7.52, 7.34], [3.42, 1.19, 3.5], [1.26, 3.63, 8.26], [2.18, 8.3, 1.1], [6.94, 9.27, 0.31], [8.33, 6.33, 9.92], [0.23, 4.73, 0.67], [1.15, 7.73, 5.48], [0.39, 1.84, 0.01], [7.72, 3.88, 4.38], [5.67, 5.38, 5.52], [0.64, 0.89, 7.61], [7.97, 0.16, 8.19], [4.05, 6.44, 2.4], [6.03, 5.64, 8.31]]}}, "density": {"method": "The volume that VASP's r²SCAN+rVV10 gave after the learned potential's quench.", "known_error": "It was 4% from the measured density (root mean square) in 45 oxide glasses and dense films.", "g_per_cm3": 2.95}, "thermal_conductivity": {"method": "Calculated by the harmonic theory of Allen and Feldman, in r²SCAN+rVV10 without spin, by our plane-wave PAW DFT code. That relaxed the cell's atoms again at its volume, to 0.003 eV/Å, and found its force constants by perturbation theory, at 500 eV and Γ. They were interpolated to 4×4×4 wavevectors, with the long-ranged forces of the Born charges. A mode's diffusivity sums its couplings to the others by the heat flux, and we gave that sum's delta function a Gaussian's standard deviation of 1.7 meV, which is four spacings of the lower half of the modes. The modes have Bose–Einstein statistics, and the structure is frozen at every temperature. Anharmonicity, the long free paths of sound waves, any electrons' heat and a film's interfaces are left out.", "known_error": "It usually reads low, and it failed its check on films. For about 55 bulk oxide glasses at room temperature, it gave a median 0.8 of the measured value, and 0.65 to 1.1 for eight in ten. About a quarter of those were measured as diffusivities, which we multiplied by our own heat capacities. For 19 oxide and nitride films the median was 0.8 too, but that range was 0.5 to 1.6, and it predicted the changes between one laboratory's films no better than assuming none. In–Zn and In–Ga–Zn oxides read 0.45 to 0.75, and no oxide of Hf or Zr could be checked. Other temperatures are nearly unchecked, and the cold values can be much lower still, as Si₃N₄'s was at 100 K.", "cautions": ["Some of these results are doubtful; see the notes after them."], "at_300_k_w_per_m_k": 1.32, "along_x_y_and_z_at_300_k_w_per_m_k": [1.32, 1.38, 1.27], "by_temperature_w_per_m_k": {"100 K": 0.494, "150 K": 0.795, "200 K": 1.03, "250 K": 1.2, "300 K": 1.32, "400 K": 1.5, "500 K": 1.6, "600 K": 1.66}, "notes_on_the_results": {"cautions": ["In this cell, halving or doubling the Gaussian changes the value at 100 K by 12%."]}}, "dielectric_response": {"method": "Perturbation theory in r²SCAN+rVV10 by our DFT code, on a shifted 2×2×2 mesh, with the ions' part from the harmonic modes at Γ. One soft mode can dominate that part in a cell.", "known_error": "These weren't themselves checked against measurements. In 356 oxide cells both constants were a median 2% above those of a method in VASP, whose static constant erred by about 25% against measured oxides. That one was 1.6 to 1.8 times too high for five of nine films with much La or Zr, and only 0.4 to 0.6 of the four highest measured constants, those of Nb₂O₅, SrTa₂O₆, LaLuO₃ and a bismuth borate.", "electronic_dielectric_constant": 3.75, "static_dielectric_constant": 8.95, "mean_born_charges_e": {"Al": 2.82, "N": -2.39, "O": -1.98, "Si": 3.23}}, "run_times": ["r²SCAN+rVV10 relaxation, perturbation theory with a field and Allen–Feldman sums in our DFT code (102 atoms): 319 s on 16 vCPUs (AMD EPYC)."]}